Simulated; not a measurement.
{"material": "bilayer TaSe₂", "family": "van der Waals bilayers", "design": {"layer": "TaSe2"}, "joint": "bilayer TaSe₂", "method": "Two layers in vacuum, at 0 K, with their atoms and lattice relaxed in r²SCAN+rVV10 (PAW, 500 eV, and 700 eV for the lattice). They are also pressed up to 1.2 Å closer and relaxed again, and the lower minimum is kept. Stiffnesses are those between the layers' centres of mass, with each plane of atoms free to move as a whole, and that for shear is the mean of two directions. The parted layers keep the joint's lattice. Where a crystal has two unlike gaps that alternate, only one is calculated. Band gaps are found on a k-mesh, where any spin–orbit shift is r²SCAN's, and any shift to HSE06 is interpolated from a mesh that may be coarser. Energies and forces have no spin–orbit coupling or dipole correction. No other stacking, magnetic order or charge-density wave is sought.", "check_against_measurements": {"summary": "Against the shear modes of few-layer graphene, hBN and 18 stacks of chalcogenides, measured by Raman scattering or pump and probe, the mean shear stiffness was 38% off in a change between two of them, and it met the check's bar only without Bi₂Te₃ (Zhao et al., 2014), which had been set aside beforehand. It was too low in every case, and by 26 to 62% in the tellurides, among them MnBi₂Te₄ (Bartram et al., 2022), the only magnet or ternary, and one crystal's softer direction was threefold off (Froehlicher et al., 2017). Against breathing modes the normal stiffness was too low in 17 of 20 crystals, and most of its error is from Bi₂Te₃ and MnBi₂Te₄, whose measurements others contradict. The gap was 0.15 Å wider on average than 26 bulk crystals' (Crystallography Open Database), or 0.08 Å without the four whose outermost atoms are pnictogens. The work of separation missed its bar, and at 0.19 J/m² off in a change did no better than predicting none.", "properties": {"shear stiffness": {"bar": "met", "least_change_taken_as_resolved": "40%"}, "normal stiffness": {"bar": "missed, with an error in a change of 76% on all 20 crystals, against a bar of 28%, and 104% for predicting no change", "least_change_taken_as_resolved": "80%"}, "gap between the layers": {"bar": "missed, with an error in a change of 0.33 Å, against a bar of 0.15, and 0.64 for predicting no change", "least_change_taken_as_resolved": "0.35 Å"}}, "failed": {"work of separation": "an error in a change of 0.19 J/m², against a bar of 0.10 and 0.19 for predicting no change"}}, "start": "The layers began as they lie in a measured crystal (the Crystallography Open Database's entry 2310532; Brown and Beerntsen, Acta Crystallographica 18, 31, 1965). Their gap began at 3.00 Å. Once relaxed, they were pressed 1.2 Å closer and relaxed again, which led to the same energy, within 0.002 J/m².", "spins": "The calculation has no spin polarisation.", "k_mesh": [18, 18], "values": {"normal_stiffness_GPa_per_nm": 67.2, "breathing_mode_per_cm": 26.4, "breathing_mode_share_of_rigid_motion": 1.0, "shear_stiffness_GPa_per_nm": 21.8, "shear_modes_per_cm": [15.0, 15.0], "gap_between_outermost_nuclei_angstrom": 3.098, "nearest_atoms": "Se–Se", "nearest_distance_angstrom": 3.68, "work_of_separation_J_per_m2": 0.358, "rigid_pull_angstrom_and_J_per_m2": [[-0.3575, 0.0642], [-0.1775, 0.0132], [0.0025, 0.0], [0.1825, 0.0098], [0.3625, 0.0324], [0.5425, 0.0612], [0.7225, 0.0919], [0.9025, 0.122], [1.0825, 0.1501]], "one_layer_as_it_lies_in_the_joint": {"method": "r²SCAN+rVV10 without spin–orbit coupling", "band_gap_eV": 0}, "bilayer": {"method": "r²SCAN+rVV10 without spin–orbit coupling", "band_gap_eV": 0}}, "structure_before_relaxing": {"lattice_angstrom": [[3.43, 0.0, 0.0], [-1.715, 2.9705, 0.0], [0.0, 0.0, 25.92]], "symbols": ["Ta", "Se", "Se", "Ta", "Se", "Se"], "positions_angstrom": [[0.0, 0.0, 9.782], [0.0, 1.98, 8.105], [0.0, 1.98, 11.46], [0.0, 0.0, 16.138], [1.715, 0.99, 17.815], [1.715, 0.99, 14.46]], "layer": [0, 0, 0, 1, 1, 1]}, "structure": {"lattice_angstrom": [[3.4524, 0.0, 0.0], [-1.7262, 2.9899, 0.0], [0.0, 0.0, 25.92]], "symbols": ["Ta", "Se", "Se", "Ta", "Se", "Se"], "positions_angstrom": [[0.0, 0.0, 9.755], [0.0, 1.993, 8.09], [0.0, 1.993, 11.41], [0.0, 0.0, 16.162], [1.726, 0.997, 17.828], [1.726, 0.997, 14.508]], "layer": [0, 0, 0, 1, 1, 1]}, "run_times": ["r²SCAN+rVV10 relaxation of the lattice in the DFT code, 2 runs (6 atoms): 133 to 225 s each on 4 vCPUs (Intel Xeon).", "r²SCAN+rVV10 relaxation, 3 runs (3 to 6 atoms): 19 to 67 s each on 4 vCPUs (Intel Xeon).", "r²SCAN+rVV10 single points, 6 runs (6 atoms): 107 to 754 s each on 4 vCPUs (Intel Xeon).", "r²SCAN+rVV10 band edges, 2 runs (3 to 6 atoms): 4 to 10 s each on 16 vCPUs (AMD EPYC)."]}